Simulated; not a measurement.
{"formula": "CsMgAsO4·6H2O", "space_group": "F-43m", "property": "point defect", "of": {"defect": "Mg vacancy"}, "method": {"name": "r²SCAN supercell at one k-point, searched from several starting structures in PBEsol, corrected for its size, and set against HSE06's band edges", "program": "VASP 6.6.1, with our DFT code for the band edges and the permittivity, and pydefect 0.10.1 for the correction"}, "notes": ["Only the nearest neighbours are listed, so longer bonds may be left out.", "The remaining notes are on the crystal's structure and ground state.", "The gap in r²SCAN is typically 20 to 30% too narrow, by our tests."], "caution": "Some of these results are doubtful; see the notes after them.", "structure": {"cell": {"a": 10.169}, "sites": [["Cs", "4a", 0, 0, 0], ["Mg", "4c", 0.25, 0.25, 0.25], ["H", "48h", 0.1938, 0.1938, 0.5102], ["As", "4b", 0.5, 0.5, 0.5], ["O", "16e", 0.5961, 0.5961, 0.5961], ["O", "24g", 0.0462, 0.25, 0.25]], "relaxed_in": "r²SCAN", "starting_structure": "a measured one from the Crystallography Open Database"}, "values": {"stable_charges": null, "transition_levels": null, "formation_energy_with_fermi_level_at_valence_band_top_eV": null, "formation_energy_with_fermi_level_in_mid_gap_eV": null}, "ground_state": {"method": "r²SCAN", "program": "our DFT code", "energy_above_hull_meV_per_atom": 0, "magnetic_order": "none"}, "notes_on_the_results": {"notes": ["Charges from +2 to −2 were calculated, in a supercell of 100 atoms whose images lie 10.2 Å apart. There, at one mean-value k-point, away from Γ, VASP relaxed 26 defect structures with PBEsol, and then, with r²SCAN, the best at each charge that the defect held. A relaxation stops, often at its first step in the second functional, once it is predicted to gain under 4 meV more in the first or 8 meV in the second, and that gain is counted. One that runs out of steps may have up to 50 meV left. The size correction (after Kumagai and Oba) uses a static permittivity of 17.1.", "The band edges are HSE06's, by our DFT code, 6.2 eV apart. Aligned by the mean electrostatic potential, HSE06's valence-band top lies 0.81 eV below r²SCAN's, and its conduction-band bottom 0.37 eV above r²SCAN's, whose gap is 4.98 eV with the supercell's settings. Unless it is said below, a deep level stays put while those edges move, so its depth changes by that edge's shift.", "The defect's levels aren't settled, since at a charge of +2, +1, 0 and −1 a run didn't finish or didn't settle.", "The study goes on without counting those runs of the defect, so none of the numbers below is settled. As the Fermi level rises through the gap, the defect's charge goes from +2 to +1, then −1, then −2. (+2/+1) lies 1.44 eV above the valence-band top and 4.72 eV below the conduction-band bottom. (+1/−1) isn't settled: it comes out 1.81 eV above the valence-band top and 4.35 eV below the conduction-band bottom, but would move towards the trapped hole's level by as much as that one is too deep, divided by its change of charge. The crossing (+1/−2) doesn't depend on that, and lies 2.09 eV above the valence-band top. (−1/−2) lies 2.63 eV above the valence-band top and 3.53 eV below the conduction-band bottom: its hole traps itself on a single O (one with 1 Cs and 2 H neighbours). That comes from the closed shell's own orbital, counted from the band edge, which avoids the self-interaction that spreads such a carrier. This level moves with that edge, so HSE06's shift is no part of its depth.", "At a charge of −2, one O atom nearby moves 1.7 Å away from the site, and then has 2 H at 0.98 Å, while 5 other O atoms move 1.1 to 1.5 Å. At a charge of +1, with one unpaired electron and 98% of the atoms' spin on two O, one H atom nearby moves 2.3 Å, and then has 1 O at 1.00 Å, and two O have formed a bond of 1.33 Å. At a charge of +2, one H atom nearby moves 2.2 Å, and then has 1 O at 1.01 Å, and 3 atoms have between them formed 2 O–O bonds of 1.42 to 1.48 Å. At a charge of −1 the defect has the trapped hole. 95% of its orbital is on one O. The O's 2 bonds to H, of 0.98 Å, lengthen by between 0.02 and 0.49 Å, and its bond to Cs, of 2.87 Å, lengthens by 0.30 Å. The O moves 0.22 Å relative to those neighbours. A bond forms between one H and one O, which close from 1.77 to 1.03 Å.", "Formation energy, not settled: 2.09 eV with the Fermi level in mid-gap (0.55 eV at the valence-band top and −4.07 eV at the conduction-band bottom), under the conditions of growth that favour the defect most, with a chemical potential, counted from the element at 0 K, of −5.79 eV for Mg, in equilibrium with O₂ gas at 1000 K and 1 bar, solid H₂O from the Materials Project and solid CsH₂AsO₄ from the Materials Project. Under the conditions that favour it least, it costs 1.45 eV more. Where the energy is below zero, the defect would form until it had moved the Fermi level.", "At a charge of −1 the defect can capture an electron from the conduction-band bottom, which frees 3.53 eV. Its luminescence isn't settled, since its levels aren't, so these numbers are only for information. The atoms then move, by 7.3 amu^½ Å in mass-weighted distance, and give 2.54 eV to phonons, so the emission peaks at 0.99 eV. Of that relaxation, 0.64 eV is the correction for the cell's size, mostly for the ions' polarisation beyond it. The motion and its forces are only those within the cell. By the forces that set off that motion, the phonons' mean energy is 133 meV, and so the Huang–Rhys factor is 19. That makes the band 1.37 eV wide at half its height in the cold, and 1.38 eV at 300 K. The two states' parabolas cross 0.10 eV up, which is the classical barrier to capture without light. Any error in HSE06's gap passes into these energies.", "At a charge of +2, +1, 0 and −1 at least one starting structure didn't settle, or rearranged the whole cell, and is left out. At a charge of 0 or above, the vacancy's holes can bond the anions around it in many ways. So further starting structures brought those anions together, or moved one towards the empty site. The most promising new structures, if any, were also relaxed in r²SCAN, and count where it finds them clearly lower. A still lower one isn't ruled out."], "on_the_method": {"known_error": "This sort of defect wasn't checked systematically, but donors' levels deeper than 0.1 eV were 0.4 eV from measured ones on average, and anion vacancies' 0.6 eV; formation energies were 0.5 eV off for Schottky and Frenkel pairs, nearly all in halides, and a like calculation of neutral oxygen vacancies was 0.8 eV off."}}, "run_times": {"this_property": ["Our DFT code, r²SCAN single point, 2 runs (25 atoms): 9 s (4×4×4 k-mesh) and 13 s (6×6×6 k-mesh) on 4 vCPUs (AMD EPYC).", "Our DFT code, HSE06 single point with band energies (25 atoms, 3×3×3 k-mesh, bands at 1 k-point): 23 s on 16 vCPUs (AMD EPYC).", "Our DFT code, r²SCAN single point with band energies (25 atoms, 4×4×4 k-mesh, bands at 4 k-points): 10 s on 4 vCPUs (AMD EPYC).", "Our DFT code, r²SCAN DFPT Γ-point phonons, permittivity and Born charges with their ground state (25 atoms, 4×4×4 k-mesh, further k-points of its own for the field's response): 42 s on 16 vCPUs (Intel Xeon).", "pydefect, finite-size charge corrections, 35 runs: 2 to 7 s each on 4 vCPUs, summing to 96 s.", "Its runs, timed or not, include those on the perfect crystal, and any on an element, but not those behind its hull of competing phases."]}}